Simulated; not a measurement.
{"formula": "Ba3SrIr2O9", "space_group": "C2/c", "property": "refractive index and optical absorption", "method": {"name": "r²SCAN by independent particles, moved to HSE06's gap, without excitons, local fields, phonons or spin–orbit coupling", "program": "dft"}, "notes": ["The remaining notes are on the crystal's structure and ground state.", "The magnetic orders were compared without spin–orbit coupling, which is strong on Ir, and can change which is lowest.", "r²SCAN can choose the wrong magnetic order, or give one to a crystal that really has none."], "caution": "Some of these results are doubtful; see the notes after them.", "values": {"refractive_index_at_589_nm": null, "onset_of_direct_absorption_at_1_per_μm_eV": null}, "structure": {"cell": {"a": 6.029, "b": 10.322, "c": 14.891, "beta": 92.95}, "sites": [["Ba", "4e", 0, 0.0098, 0.25], ["Ba", "8f", 0.0076, 0.3331, 0.5899], ["Sr", "4a", 0, 0, 0], ["Ir", "8f", 0.0229, 0.336, 0.1663], ["O", "4e", 0, 0.4912, 0.25], ["O", "8f", 0.0444, 0.1817, 0.095], ["O", "8f", 0.1784, 0.4083, 0.4239], ["O", "8f", 0.2311, 0.0904, 0.8933], ["O", "8f", 0.2287, 0.2613, 0.2649]], "relaxed_in": "r²SCAN", "starting_structure": "a calculated one from the Materials Project"}, "ground_state": {"method": "r²SCAN", "program": "dft", "energy_above_hull_meV_per_atom": 13, "magnetic_order": "antiferromagnetic"}, "notes_on_the_results": {"notes": ["The unshifted direct gap is under 0.15 eV. The dipoles grow as one over that gap, and a shift doesn't shrink them, so the absorption near the edge can be far too high. So none of the figures in these notes is given as a value.", "Optical spectrum by independent particles, in the DFT code with r²SCAN, without excitons, local fields, phonons or spin–orbit coupling. Every transition is moved up by 1.04 eV, which makes the least direct gap 1.18 eV, as in HSE06. The band gap in HSE06 is 1.14 eV, and without phonons nothing is absorbed between the two.", "The transition across r²SCAN's least direct gap is weak: its Kane energy 2|p|²/m is 0.07 eV, as a mean over polarisations. That is summed over the 3 transitions within about 0.03 eV of the lowest. No transition at that point up to 3.0 eV higher has a mean Kane energy of 1 eV. But absorption is strong just above that gap, from transitions at other k-points, so this one doesn't describe the edge, which is given no Kane energy.", "Averaged over polarisations, absorption reaches 1 per μm (10⁴ cm⁻¹) at 1.18 eV, which is 0.04 eV above the band gap of 1.14 eV, and 10 per μm at 1.19 eV. At 589 nm (2.10 eV) it is 14 per μm.", "The polarisations' onsets lie close together: their spread, from where one reaches 1 per μm to where all do, is 0.03 eV.", "Up to 8 eV, the mean ε₂ has 5 peaks, of which the lowest in energy and the most prominent are 19 at 1.4 eV, 6.9 at 2.7 eV, 2.5 at 4.0 eV and 6.1 at 7.1 eV.", "With the ions held, the mean permittivity is 9.50 in the static limit, for a long-wave index of 3.08 and a birefringence of 1.475. At 589 nm the mean refractive index is 2.32 (1.52 along b, 1.97 at 14° from a and 3.16 at 11° from c), with a birefringence of 1.646. That photon's energy lies above the direct gap, so the index there is the real part of a complex one, and can change fast with the wavelength. The mean index rises by 1.2539 from 656 to 486 nm, for an Abbe number of 1.1, which doesn't count, since the crystal absorbs at or near those wavelengths.", "Sunlight (AM1.5G) offers 42.7 mA/cm² above the band gap of 1.14 eV, of which a film 500 nm thick on a mirror, with no reflection at its front, absorbs 40.8. With only the radiative loss of a perfect absorber with that gap, the film's efficiency would be 31.9%.", "The shift exceeds the gap that it corrects, so the strength of the absorption near the edge is uncertain. In a magnet one shift for all transitions is crude, and those within an ion's own shell, which colour many such crystals, are missing. If p, d or f levels of Ir form a band edge, spin–orbit coupling mixes them, which can brighten a weak or forbidden transition, though not one that parity forbids.", "HSE06 can hold up moments and open a false gap in a compound of a 4d or 5d metal that is really a metal, as many ruthenates and molybdates are.", "The remaining notes are on the crystal's structure and ground state.", "Without a U, the gap in r²SCAN of a compound with moments on an open d shell can be several times too narrow.", "By the formula's charges, its Ir has four 5d electrons, and in an octahedron spin–orbit coupling usually leaves such an ion with no moment (J = 0). So the real crystal may well have no moments on Ir, and no order of them. In our tests K₂OsBr₆ and Ba₂YIrO₆ kept their moments even with the coupling, though both are really non-magnetic (Warzanowski et al., doi:10.1103/PhysRevB.108.125120, 2023; and Hammerath et al., arXiv:1707.06027, 2017)."], "on_the_method": {"known_error": "Our tests don't cover a spectrum that fails its checks."}}, "run_times": {"this_property": ["HSE06 single point with band energies (60 atoms, 6 k-points, bands at 7 k-points, spin-polarised): 3.5 min on 32 vCPUs (AMD EPYC).", "r²SCAN single point with independent-particle optics (60 atoms, 96 k-points, 311 empty bands, spin-polarised): 2.2 h on 32 vCPUs (AMD EPYC).", "r²SCAN single point with independent-particle optics (60 atoms, 96 k-points, 1 k-point for the optics, 189 empty bands, spin-polarised): 11 min on 16 vCPUs (AMD EPYC).", "Together these used 76 vCPU-hours."]}}